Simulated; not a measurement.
{"formula": "TaTe2", "space_group": "R3m", "property": "relaxed structure and formation energy", "method": {"name": "r²SCAN+rVV10", "program": "dft", "known_error": "On layered crystals in our tests, it missed measured formation enthalpies by 0.08 eV per atom and volumes by 1.9% on average. Its competing phases and elements may have used one too. Put on one zero, their energies agreed within 0.13 meV per atom in nine of ten, but about one magnetic run in fifty ended in another state."}, "notes": ["A learned potential took the relaxation's first steps, and DFT finished it. No distortion of lower symmetry was looked for, except any that an order of spins or orbitals brings, so the crystal may be unstable against one.", "The values with spin–orbit coupling rest on a further run, with no atom moved and the spins started along c. All the others leave it out.", "The hull is built from a list of measured and predicted phases of these elements, in the same method. Most of those were relaxed by a learned potential and then loosely by DFT, which in a few left the potential's cell as it was.", "In our tests the cohesive energies of 22 transition metals missed by 0.4 eV per atom on average, and a compound carries its elements' errors in proportion.", "A label such as Te1 counts that element's sites, in the structure's order.", "The formation energy is relative to bcc Ta and trigonal Te.", "Its gap is called direct or indirect in the zone of the magnetic cell, which is 4 times as large as the crystal's primitive cell and folds its bands.", "The magnetic orders were compared without spin–orbit coupling, which is strong on Ta, and can change which is lowest.", "r²SCAN+rVV10 can choose the wrong magnetic order, or give one to a crystal that really has none."], "caution": "Some of these results are doubtful; see the notes after them.", "structure": {"cell": {"a": 3.687, "c": 21.076}, "sites": [["Ta", "3a", 0, 0, 0], ["Te", "3a", 0, 0, 0.2473], ["Te", "3a", 0, 0, 0.4197]], "relaxed_in": "r²SCAN+rVV10", "before_relaxation": {"source": "a calculated one from the Alexandria database", "space_group": "R3m", "cell": {"a": 3.697, "c": 21.713}, "sites": [["Ta", "3a", 0, 0, 0], ["Te", "3a", 0, 0, 0.2489], ["Te", "3a", 0, 0, 0.4179]]}}, "values": {"formation_energy_eV_per_atom": -0.407, "energy_above_hull_meV_per_atom": 21, "cohesive_energy_eV_per_atom": 4.86, "band_gap_eV": 0.06, "gap_is_direct": false, "least_direct_gap_eV": 0.08, "density_g_per_cm3": 8.75, "volume_Å3_per_atom": 27.58, "magnetic_order": "antiferromagnetic", "kind_of_order_is_decided_in_this_method": true, "net_moment_μB_per_formula_unit": 0.0, "formation_energy_with_spin_orbit_eV_per_atom": -0.404, "band_gap_with_spin_orbit_eV": 0.0, "dimensions_of_bonding": 2, "is_polar": true, "nearest_neighbours_Å": {"Ta–Te": 2.8}, "neighbours": {"Ta": "6 Te at 2.80 Å and 6 Ta at 3.69 Å [TaTe₆ trigonal prism]", "Te1": "3 Ta at 2.80 Å", "Te2": "3 Ta at 2.80 Å"}, "lowest_mixture_of_other_formulas": [{"formula": "Ta2Te3", "space_group": "C2/m", "share_of_atoms": 0.556, "formation_energy_eV_per_atom": -0.417, "structure_is_from": "the Materials Project"}, {"formula": "TaTe3", "space_group": "P2_1/m", "share_of_atoms": 0.444, "formation_energy_eV_per_atom": -0.345, "structure_is_by_analogy": true}], "energy_above_that_mixture_meV_per_atom": -22}, "measured": ["Measured on TaTe2 (C2/m): band gap 0 eV (metallic, no gap).", "Measured on TaTe2 (monoclinic, C2/m): density 9.16 g/cm³.", "Measured on TaTe2 (C2/m): density 9.4 g/cm³.", "Measured on TaTe2 (C2/m): volume 26.32 Å³/atom (diffraction)."], "notes_on_the_results": {"notes": ["The strongest bonds, judged by their lengths, form layers, and the shortest contact between those is Te–Te at 4.00 Å.", "The crystal lies 21 meV per atom above another structure of this formula, one from the Materials Project in space group C2/m. That structure has a formation energy of −0.428 eV per atom and 26.8 Å³ per atom, and is listed with 27 atoms in its primitive cell. On its own mesh of k-points, that structure's gap is zero in r²SCAN+rVV10.", "In its magnetic order, a distortion strains the crystal by up to 0.3% and shifts atoms by up to 0.01 Å, which is averaged out in the structure that is given.", "With spin–orbit coupling it has no gap, as the valence and conduction bands overlap by at least 0.07 eV.", "Calculated moments can open a gap as narrow as this crystal's in one that is really a metal, as r²SCAN's do in TaSe₂, though a real gap may also be wider.", "A first run with spin–orbit coupling lost most or all of the spin moments, or their order. So the values with the coupling are from a repeat from larger moments, which ended with a free energy 3.6 meV per atom lower. The first runs, with the coupling and without it, were on the DFT code, and the repeats on 0.2.0."]}, "run_times": {"relaxation_and_ground_state": ["The learned potential PET-MAD, first guess at the structure, which DFT may not use (3 atoms): 14 s on 4 vCPUs (AMD EPYC).", "r²SCAN+rVV10 single point, 7 runs: from 7 s (3 atoms, 108 k-points, spin-polarised) to 22 s (3 atoms, 1,600 k-points, spin-polarised, light settings) on 4 vCPUs (AMD EPYC), summing to 98 s.", "r²SCAN+rVV10 single point, 6 runs (spin-polarised, light settings): from 13 s (6 atoms, 392 k-points) to 70 s (12 atoms, 400 k-points) on 16 vCPUs, summing to 3.0 min.", "r²SCAN+rVV10 relaxation, 5 runs (spin-polarised): from 11 s (3 atoms, 500 k-points, 7 steps) to 69 s (12 atoms, 784 k-points, 2 steps) on 16 vCPUs (AMD EPYC), summing to 3.0 min.", "r²SCAN+rVV10 single point with band energies, 5 runs (12 atoms, spin-polarised): from 20 s (96 k-points, bands at 14 k-points) to 2.2 min (784 k-points, bands at 237 k-points) on 16 vCPUs (AMD EPYC), summing to 6.6 min.", "r²SCAN+rVV10+SOC single point with band energies (12 atoms, 96 k-points, bands at 14 k-points): 6.4 min on 16 vCPUs (AMD EPYC).", "r²SCAN+rVV10+SOC single point with band energies (12 atoms, 96 k-points, bands at 14 k-points): 2.0 h on 4 vCPUs (Intel Xeon).", "Together these used 13 vCPU-hours."]}}